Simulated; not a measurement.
{"formula": "CsBa2Nb3O10", "space_group": "P4/mmm", "property": "relaxed structure and formation energy", "method": {"name": "r²SCAN", "program": "dft", "known_error": "On oxides and halides in our tests, it missed measured formation enthalpies by 0.07 eV per atom and volumes by 1% on average. Its competing phases and elements may have used one too. Put on one zero, their energies agreed within 0.13 meV per atom in nine of ten, but about one magnetic run in fifty ended in another state."}, "notes": ["A learned potential took the relaxation's first steps, and DFT finished it. No distortion of lower symmetry was looked for, except any that an order of spins or orbitals brings, so the crystal may be unstable against one.", "The hull is built from a list of measured and predicted phases of these elements, in the same method. Most of those were relaxed by a learned potential and then loosely by DFT, which in a few left the potential's cell as it was.", "In our tests the cohesive energies of 22 transition metals missed by 0.4 eV per atom on average, and a compound carries its elements' errors in proportion.", "A label such as Nb1 counts that element's sites, in the structure's order.", "The formation energy is relative to bcc Cs, bcc Ba, bcc Nb and O₂ molecules.", "Our list of phases has no other structure of this formula, so none was compared.", "The gap in r²SCAN is typically 20 to 30% too narrow, by our tests."], "values": {"formation_energy_eV_per_atom": -3.053, "energy_above_hull_meV_per_atom": 0, "cohesive_energy_eV_per_atom": 6.33, "band_gap_eV": 1.89, "gap_is_direct": false, "least_direct_gap_eV": 2.3, "density_g_per_cm3": 5.63, "volume_Å3_per_atom": 15.6, "magnetic_order": "none", "dimensions_of_bonding": 3, "is_polar": false, "nearest_neighbours_Å": {"Nb–O": 1.75, "Ba–O": 2.76, "Cs–O": 3.22}, "neighbours": {"Cs": "8 O at 3.22 Å [distorted CsO₈ cube]", "Ba": "12 O (4 at 2.76, 4 at 2.83 and 4 at 3.01 Å) [BaO₁₂ cuboctahedron]", "Nb1": "6 O (2 at 1.97 and 4 at 1.99 Å) [NbO₆ octahedron]", "Nb2": "6 O (1 at 1.75, 4 at 2.03 and 1 at 2.61 Å)", "O1": "2 Nb at 1.99 Å (180° apart) and 4 Ba at 3.01 Å", "O2": "1 Nb at 1.75 Å and 4 Cs at 3.22 Å", "O3": "2 Nb at 1.97 and 2.61 Å and 4 Ba at 2.83 Å", "O4": "2 Nb at 2.03 Å (158° apart) and 2 Ba at 2.76 Å"}, "shortest_distances_of_other_pairs_Å": {"Ba–Nb": 3.61, "Cs–Cs": 3.98, "Ba–Ba": 3.98, "Nb–Nb": 3.98}, "lowest_mixture_of_other_formulas": [{"formula": "Ba5Nb4O15", "space_group": "P-3m1", "share_of_atoms": 0.5, "formation_energy_eV_per_atom": -3.21, "structure_is_from": "the Materials Project"}, {"formula": "CsNbO3", "space_group": "P2_1/c", "share_of_atoms": 0.312, "formation_energy_eV_per_atom": -2.732, "structure_is_from": "the Materials Project"}, {"formula": "BaNb2O6", "space_group": "P2_1/c", "share_of_atoms": 0.188, "formation_energy_eV_per_atom": -3.121, "structure_is_from": "the Materials Project"}], "energy_above_that_mixture_meV_per_atom": -9}, "measured": ["Measured at an unlisted temperature: a = 3.977 Å and c = 15.579 Å (Thangadurai et al., Journal of Solid State Chemistry 158, 279, 2001; COD 1526807). The relaxed volume is 1.3% larger. In the measured cell, the relaxed fractional coordinates put every atom within 0.05 Å of its measured place.", "The measured optical gap is 3.25 eV, with about 10% of Ba₃Nb₅O₁₅ in the sample, at an unstated temperature, by diffuse reflectance, on a powder, taken here to be of the form with space group P4/mmm (Ali et al., 2025).", "Measured: volume 15.40 Å³/atom (diffraction)."], "structure": {"cell": {"a": 3.977, "c": 15.78}, "sites": [["Cs", "1a", 0, 0, 0], ["Ba", "2g", 0, 0, 0.3566], ["Nb", "1d", 0.5, 0.5, 0.5], ["Nb", "2h", 0.5, 0.5, 0.2101], ["O", "2e", 0, 0.5, 0.5], ["O", "2h", 0.5, 0.5, 0.0991], ["O", "2h", 0.5, 0.5, 0.3755], ["O", "4i", 0, 0.5, 0.2349]], "relaxed_in": "r²SCAN", "before_relaxation": {"source": "a measured one from the Crystallography Open Database", "space_group": "P4/mmm", "cell": {"a": 3.977, "c": 15.579}, "sites": [["Cs", "1a", 0, 0, 0], ["Ba", "2g", 0, 0, 0.3563], ["Nb", "1d", 0.5, 0.5, 0.5], ["Nb", "2h", 0.5, 0.5, 0.2092], ["O", "2e", 0, 0.5, 0.5], ["O", "2h", 0.5, 0.5, 0.098], ["O", "2h", 0.5, 0.5, 0.378], ["O", "4i", 0, 0.5, 0.232]]}}, "notes_on_the_results": {"notes": ["Through its 12 O, Ba shares faces with 5 Ba and 8 Nb, and corners with 8 Ba. Through its 6 O, Nb1 shares faces with 8 Ba, and corners with 6 Nb (Nb–O–Nb 180°). Through its 6 O, Nb2 shares faces with 4 Ba, and corners with 5 Nb (Nb–O–Nb 158 to 180°). That count leaves out Cs.", "The relaxed crystal is itself among the listed phases, one from the Materials Project, and the Materials Project or the COD lists a sample in its space group.", "No moments survive from a start with parallel spins.", "The band gap is indirect, from A to Γ. The least direct gap lies at Γ."]}, "run_times": {"relaxation_and_ground_state": ["r²SCAN single point, 2 runs (16 atoms): 11 s (32 k-points, spin-polarised) and 13 s (196 k-points) on 4 vCPUs (AMD EPYC).", "r²SCAN relaxation (16 atoms, 32 k-points, 6 steps): 12 s on 4 vCPUs (AMD EPYC).", "r²SCAN single point with band energies, 2 runs (16 atoms, 32 k-points): 8 s (bands at 6 k-points) and 14 s (bands at 41 k-points) on 4 vCPUs (AMD EPYC).", "Together these used 3.9 vCPU-minutes."]}}